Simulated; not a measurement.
{"formula": "HfTi3N4", "space_group": "Pm-3m", "property": "dilute substitutional solute", "of": {"solute": "Cu"}, "method": {"name": "r²SCAN supercell, relaxed in a fixed cell and corrected for its strain", "program": "dft", "known_error": "In pure non-magnetic metals, plain r²SCAN missed 22 measured heats of solution by 0.13 eV on average and up to 0.5, 32 changes of volume by 0.6 Å³ and up to 3.8, with transition metals' the worst, and 18 bindings with a vacancy by 0.07 eV and up to 0.2, and all three heats at saturation were 0.3 to 0.7 eV too high; no compound was checked."}, "notes": ["One atom of Cu took the place of one of Ti or N or Hf in a supercell of 72 atoms that repeats every 9.7 Å, and the atoms were relaxed in the fixed cell. Each of four unlike sites was calculated.", "No site between the atoms was calculated. Each relaxation kept its starting symmetry, so a lower form with less would have been missed. Zero-point motion and the entropy of vibrations are left out.", "An element's sites are numbered in the order in which the structure lists them.", "The values leave out spin–orbit coupling."], "caution": "The crystal's structure or ground state is in some doubt; see the notes after the results.", "structure": {"cell": {"a": 4.325}, "sites": [["Hf", "1a", 0, 0, 0], ["Ti", "3c", 0, 0.5, 0.5], ["N", "1b", 0.5, 0.5, 0.5], ["N", "3d", 0.5, 0, 0]], "relaxed_in": "r²SCAN", "starting_structure": "an ordered model of a disordered alloy, made by putting other elements into a structure from the Materials Project or the Crystallography Open Database and relaxing it with the learned potential PET-OMat"}, "values": {"replaces": "Ti", "heat_of_solution_from_its_element_eV": 1.91, "chemical_potential_of_the_replaced_atom_for_that_heat_from_its_element_eV": -2.13, "heat_of_solution_at_saturation_eV": 1.91, "change_of_volume_Å3_per_solute_atom": 0.8}, "ground_state": {"method": "r²SCAN", "program": "dft", "energy_above_hull_meV_per_atom": 37, "magnetic_order": "none"}, "notes_on_the_results": {"notes": ["Its heat of solution on Ti is 1.91 eV, counted from fcc Cu (space group Fm-3m). That is for the growth of the host that favours the solute most, with a chemical potential, counted from the element at 0 K, of −2.13 eV for Ti, in equilibrium with solid TiN from the Materials Project and solid Hf₁₁N₁₂ from OQMD. It would be 2.20 eV on N1, 2.51 eV on Hf and 3.85 eV on N2, in the growth that favours each. So those differences aren't site preferences. In a growth in which the host is poorest in Ti, the Cu prefers the site of Ti to that of Hf by 0.60 eV. In a growth in which the host is poorest in N, the Cu prefers the site of N1 to that of Ti by 0.88 eV. In a growth in which the host is poorest in Hf, the Cu prefers the site of Ti to that of Hf by 0.60 eV. None of the compounds of Cu that were calculated would form first in that growth, so the heat at saturation is the same. The higher that is, the less dissolves. The host lies 37 meV per atom above its competing phases, which set the chemical potentials. Its own atoms' are on average that much higher, and one element's may be several times that, which would shift the heats.", "Relaxing moves the nearest atoms: 6 N by 0.08 Å outwards on average. By the cell's stress and the host's bulk modulus, each atom of Cu would swell the crystal by 0.8 Å³, or 8% of a mean atom's volume. The Cu has next to no moment.", "The remaining notes are on the crystal's structure and ground state.", "Another structure of this formula, one from Alexandria in space group Cmmm, lies 6 meV per atom below the crystal."]}, "run_times": {"this_property": ["Choice of a supercell: 2 s on 16 vCPUs (AMD EPYC).", "r²SCAN single point, 11 runs: from 27 s (8 atoms, 1,944 k-points) to 4.0 min (72 atoms, 6×6×6 k-mesh) on 16 vCPUs (AMD EPYC), summing to 15 min.", "r²SCAN relaxation in a fixed cell, 8 runs (72 atoms, 3×3×3 k-mesh): from 20 s (5 steps) to 62 s (6 steps) on 16 vCPUs (AMD EPYC), summing to 5.8 min.", "Together these used 5.7 vCPU-hours.", "Its runs, timed or not, include those on the perfect crystal, but not any shared ones behind its elements' energies and its competing phases."]}}